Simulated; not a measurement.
{"formula": "La3Se4", "space_group": "I-43d", "property": "phonon-limited electrical resistivity", "method": {"name": "Harmonic phonons and their coupling to the electrons by linear response in r²SCAN, without spin–orbit coupling, and then the Boltzmann equation, whose result our own script scales to the converged plasma energy", "program": "dft", "known_error": "In our tests it gave 0.35 to 1.6 times the measured resistivities of 37 compounds, and typically 0.85 times."}, "notes": ["The mesh of phonons stands for a supercell 16 Å wide. The electrons' smearing of 0.4 eV, with which the phonons were calculated, can hide a weak charge-density wave. For the sums over the Fermi surface, the phonons and their coupling were interpolated onto a much denser mesh.", "In our tests on 20 superconductors, λ in r²SCAN was typically 1.5 times the value inferred from experiment."], "caution": "Some of these results are doubtful; see the notes after them.", "structure": {"cell": {"a": 9.057}, "sites": [["La", "12a", 0.375, 0, 0.25], ["Se", "16c", 0.0752, 0.0752, 0.0752]], "relaxed_in": "r²SCAN+rVV10", "starting_structure": "a measured one from the Crystallography Open Database"}, "values": {"resistivity_300K_microohm_cm": 350, "resistivity_rise_300K_percent_per_K": 0.34, "resistivity_77K_microohm_cm": 75, "resistivity_of_8nm_wire_along_best_of_three_axes_300K_microohm_cm": 380, "current_weighted_mean_free_path_300K_nm": 0.91, "drude_lifetime_300K_fs": 3.4, "electronic_thermal_conductivity_by_wiedemann_franz_300K_W_per_m_K": 2.1, "plasma_energy_eV": 2.0, "root_mean_square_fermi_speed_1e6_m_per_s": 0.19, "states_of_both_spins_at_fermi_level_per_eV_per_atom": 1.18, "electron_phonon_coupling_lambda": 1.56, "transport_electron_phonon_coupling": 1.49, "phonon_energy_below_which_half_of_the_transport_coupling_lies_meV": 9.2, "phonon_energy_below_which_half_of_the_resistivity_at_77K_lies_meV": 8.8}, "measured": ["Measured: electron–phonon coupling constant 0.87 (by McMillan's formula, Tc and heat capacity).", "Measured: resistivity 360 μΩ cm (cubic, 300 K)."], "ground_state": {"method": "r²SCAN+rVV10", "program": "dft", "energy_above_hull_meV_per_atom": 6, "magnetic_order": "none"}, "notes_on_the_results": {"notes": ["The values aren't for the structure given, but for the one to which it relaxes again in r²SCAN without dispersion forces, where its volume is 1.5% larger.", "The density of states is averaged over much less than 0.1 eV, and a mean over that range differs from it.", "In μΩ cm, the resistivity is 1207 times the transport coupling, λ_tr, over the square of the plasma energy in eV, times 0.98 for how fully 300 K excites the phonons, and times 0.82 for the rest: the current favours the states that scatter least, and the bands change within kT of the Fermi level. The rise with temperature and the value at 77 K are by Ziman's formula, which at 77 K lay 10 to 80% above the full Boltzmann equation in our tests.", "The mean free path is so short that a real crystal's resistivity would begin to saturate, below the value given. The wire is a square one along an edge of the cubic cell, whose walls scatter every electron diffusely. Wires in other directions may differ: in our two tests on cubic metals, they gave up to 7% more in NiAl, and about twice as much in ReO₃.", "The mean free path isn't scaled to the converged plasma energy, and its convergence with the mesh for the Fermi surface wasn't checked. With an eighth of the points on the mesh for the Fermi surface, the resistivity comes out within 1%, and the wire's differs by under 1%. The density of states on the mesh for the Fermi surface is 10% above the converged one, so λ is probably about as much too high. The figure that is given for the states at the Fermi level is the converged one, and not the mesh's. There were 2 runs, in which the phonons' mesh, the k-points and the Fermi surface's mesh stood for supercells of the following widths. At 16, 32 and 95 Å, the Fermi surface wasn't well resolved, and λ was 1.56. The run at 16, 32 and 126 Å gave this result. The phonons' own mesh wasn't refined.", "Its λ is over 1.3, and one so large is often overstated. In our test, three compounds with one got about two to four times the λ that measurements give. The resistivity rises with λ. The Fermi level lies on a narrow peak, where the density of states is 46% above its mean over about 0.2 eV either way. The smeared phonons don't feel that peak, and scattering would wash it out, so λ may be too high. Spin fluctuations are left out, and if they are strong here they would add to the resistivity."]}, "run_times": {"this_property": ["r²SCAN single point, 2 runs (14 atoms): 7 s (3×3×3 k-mesh) and 20 s (7×7×7 k-mesh) on 4 vCPUs (AMD EPYC).", "r²SCAN relaxation (14 atoms, 5×5×5 k-mesh, 5 steps): 10 s on 16 vCPUs (AMD EPYC).", "r²SCAN DFPT electron–phonon coupling with its ground state, Boltzmann resistivity and Eliashberg equations, 2 runs (14 atoms, 4×4×4 k-mesh, 2×2×2 q-mesh): 14 min (16×16×16 fine k- and q-mesh) and 14 min (12×12×12 fine k- and q-mesh) on 60 vCPUs (Intel Xeon).", "Together these used 28 vCPU-hours."]}}